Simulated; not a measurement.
{"formula": "BaGaAsO", "space_group": "P6_3mc", "property": "relaxed structure and formation energy", "method": {"name": "r²SCAN", "program": "dft", "known_error": "On compounds other than oxides and halides in our tests, it missed measured formation enthalpies by 0.06 eV per atom and volumes by 1.6% on average. Its competing phases and elements may have used any of our builds. Put on one zero, their energies agreed within 0.13 meV per atom in nine of ten, but about one magnetic run in fifty ended in another state."}, "notes": ["A learned potential took the relaxation's first steps, and DFT finished it. No distortion of lower symmetry was looked for, except any that an order of spins or orbitals brings, so the crystal may be unstable against one.", "The hull is built from a list of measured and predicted phases of these elements, in the same method. Most of those were relaxed by a learned potential and then loosely by DFT, which in a few left the potential's cell as it was.", "The formation energy is relative to bcc Ba, α-Ga, black As (not its usual form) and O₂ molecules.", "Our list of phases has no other structure of this formula, so none was compared.", "The gap in r²SCAN is typically 20 to 30% too narrow, by our tests."], "structure": {"cell": {"a": 4.153, "c": 12.34}, "sites": [["Ba", "2b", "1/3", "2/3", 0], ["Ga", "2a", 0, 0, 0.222], ["As", "2b", "1/3", "2/3", 0.2901], ["O", "2a", 0, 0, 0.0718]], "relaxed_in": "r²SCAN", "before_relaxation": {"source": "a guess, made by putting other elements into another crystal's structure, and relaxing or resizing it with learned potentials", "space_group": "P6_3mc", "cell": {"a": 4.151, "c": 12.295}, "sites": [["Ba", "2b", "1/3", "2/3", 0], ["Ga", "2a", 0, 0, 0.2228], ["As", "2b", "1/3", "2/3", 0.291], ["O", "2a", 0, 0, 0.0719]]}}, "values": {"formation_energy_eV_per_atom": -1.76, "energy_above_hull_meV_per_atom": 0, "cohesive_energy_eV_per_atom": 4.41, "band_gap_eV": 1.35, "gap_is_direct": true, "least_direct_gap_eV": 1.35, "density_g_per_cm3": 5.37, "volume_Å3_per_atom": 23.03, "magnetic_order": "none", "dimensions_of_bonding": 3, "is_polar": true, "nearest_neighbours_Å": {"Ga–O": 1.85, "Ga–As": 2.54, "Ba–O": 2.56}, "neighbours": {"Ba": "3 O at 2.56 Å and 4 As (3 at 3.53 and 1 at 3.58 Å)", "Ga": "1 O at 1.85 Å and 3 As at 2.54 Å [GaOAs₃ tetrahedron]", "As": "3 Ga at 2.54 Å and 4 Ba (3 at 3.53 and 1 at 3.58 Å)", "O": "1 Ga at 1.85 Å and 3 Ba at 2.56 Å"}, "shortest_distances_of_other_pairs_Å": {"Ba–Ga": 3.64}, "lowest_mixture_of_other_formulas": [{"formula": "Ba7Ga4As9", "space_group": "Pmmn", "share_of_atoms": 0.444, "formation_energy_eV_per_atom": -1.11, "structure_is_from": "the Materials Project"}, {"formula": "Ba3Ga4O9", "space_group": "P-1", "share_of_atoms": 0.444, "formation_energy_eV_per_atom": -2.528, "structure_is_from": "the Materials Project"}, {"formula": "GaAs", "space_group": "F-43m", "share_of_atoms": 0.056, "formation_energy_eV_per_atom": -0.454, "structure_is_from": "the Materials Project"}, {"formula": "BaGa2As2", "space_group": "P2_1/c", "share_of_atoms": 0.056, "formation_energy_eV_per_atom": -0.81, "structure_is_from": "the Materials Project"}], "energy_above_that_mixture_meV_per_atom": -72}, "notes_on_the_results": {"notes": ["Through its 4 As and 3 O, Ba shares edges with 6 Ba and 6 Ga, and corners with 6 Ba and 3 Ga. Through its 3 As and 1 O, Ga shares edges with 6 Ba, and corners with 3 Ba and 6 Ga (Ga–As–Ga 110°).", "The relaxed crystal is itself among the listed phases, one built by analogy with a form of SrGaAsO.", "No moments survive from a start with parallel spins.", "The band gap is direct, at Γ."]}, "run_times": {"relaxation_and_ground_state": ["The learned potential PET-MAD, first guess at the structure, which DFT may not use (8 atoms): 14 s on 4 vCPUs (AMD EPYC).", "r²SCAN single point, 2 runs (8 atoms): 10 s (243 k-points) and 12 s (72 k-points, spin-polarised) on 4 vCPUs (AMD EPYC).", "r²SCAN relaxation (8 atoms, 72 k-points, 5 steps): 12 s on 4 vCPUs (AMD EPYC).", "r²SCAN single point with band energies, 2 runs (8 atoms, 72 k-points): 9 s (bands at 3 k-points) and 17 s (bands at 48 k-points) on 4 vCPUs (AMD EPYC).", "Together these used 4.9 vCPU-minutes."]}}